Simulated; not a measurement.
{"formula": "SrC2O2N2", "space_group": "R3c", "property": "electronic permittivity and Born charges", "method": {"name": "HSE06 perturbation theory, with the ions held, on the structure from r²SCAN", "program": "dft", "known_error": "In our tests of HSE06 on 19 crystals without moments, the electronic permittivity was typically 2% from the measured one, and at worst 35% too low."}, "notes": ["The indices and the reflectance, at normal incidence, hold well below the gap and above the vibrations, and the polarisability is by Clausius and Mossotti's relation. A single permittivity is a mean over directions, and the single index and the reflectance follow from the mean electronic permittivity. The principal indices are listed lowest first, and the birefringence is their spread.", "Tensors have x along a and y in the plane of a and b, and a Born tensor is that of the atom at its site's listed position, with a row for each direction of the field. An element's sites are numbered in the structure's order.", "The structure's stability wasn't tested in HSE06.", "The remaining notes are on the crystal's structure and ground state.", "The gap in r²SCAN is typically 20 to 30% too narrow, by our tests."], "values": {"electronic_permittivity": 2.93, "refractive_index": 1.71, "principal_refractive_indices": [1.514, 1.801, 1.801], "birefringence": 0.287, "reflectance_below_the_gap": 0.069, "electronic_polarisability_Å3_per_formula_unit": 8.0, "electronic_permittivity_tensor": [[3.24, 0, 0], [0, 3.24, 0], [0, 0, 2.29]], "born_charges_e": [{"site": "Sr", "mean": 2.64, "tensor": [[2.84, -0.1, -0.13], [0.43, 2.83, -0.11], [-0.03, 0.02, 2.24]]}, {"site": "C1", "mean": 1.89, "tensor": [[3.19, 0.3, 0.09], [0.33, 2.0, 0.02], [0.03, 0.01, 0.47]]}, {"site": "C2", "mean": 1.87, "tensor": [[3.02, 0.5, -0.09], [0.38, 2.14, -0.04], [-0.04, -0.01, 0.45]]}, {"site": "O1", "mean": -1.72, "tensor": [[-1.32, -0.6, -0.06], [-0.72, -2.76, 0], [-0.06, -0.06, -1.08]]}, {"site": "O2", "mean": -1.69, "tensor": [[-1.29, -0.41, 0.12], [-0.37, -2.82, 0.02], [0.12, 0.03, -0.98]]}, {"site": "N1", "mean": -1.49, "tensor": [[-2.47, -0.25, 0.03], [-0.25, -1.45, -0.02], [0.01, 0.01, -0.54]]}, {"site": "N2", "mean": -1.5, "tensor": [[-2.53, -0.04, -0.05], [-0.16, -1.4, 0.04], [-0.04, 0, -0.57]]}]}, "structure": {"cell": {"a": 11.914, "c": 12.56}, "sites": [["Sr", "18b", 0.0049, 0.3573, 0], ["C", "18b", 0.1204, 0.022, 0.1416], ["C", "18b", 0.1263, 0.0423, 0.8811], ["O", "18b", 0.141, 0.4278, 0.8132], ["O", "18b", 0.1704, 0.4175, 0.5421], ["N", "18b", 0.023, 0.1247, 0.6405], ["N", "18b", 0.0442, 0.1306, 0.3827]], "relaxed_in": "r²SCAN", "starting_structure": "a measured one from the Crystallography Open Database"}, "ground_state": {"method": "r²SCAN", "program": "dft", "energy_above_hull_meV_per_atom": 0, "magnetic_order": "none"}, "run_times": {"this_property": ["HSE06 single point (42 atoms, 2×2×2 k-mesh): 35 s on 16 vCPUs (AMD EPYC).", "HSE06 DFPT permittivity and Born charges with their ground state (42 atoms, 2×2×2 k-mesh): 5.0 min on 32 vCPUs (AMD EPYC).", "Together these used 2.8 vCPU-hours."]}}